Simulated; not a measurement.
{"material": "amorphous Hf₅₁Ti₃₉Zr₁₀ oxide", "family": "amorphous high-κ oxides", "design": {"base": "Hf", "second": "Zr", "second_percent": 10, "third": "Ti", "third_percent": 39, "fourth": null, "fourth_percent": 0, "nitrogen": 0}, "nominal_atomic_percent": {"Hf": 17.0, "O": 66.67, "Ti": 13.0, "Zr": 3.33}, "method": "One cell of this glass, which learned potentials quenched from the melt and DFT then relaxed. One cell's values scatter about the glass's. Springs kept the hot anions from pairing. So fast a quench leaves more disorder than a real glass has, and the composition may really crystallise or unmix. VASP then calculated the cells in r²SCAN+rVV10 at one k-point, without spin. A cell counts as relaxed if no force is over 0.15 eV/Å. A learned potential proposes how the ions follow a strain or a field, and directions in which it slides are pinned. That can leave one cell's modulus a fifth too high. The moduli are Voigt's averages, an upper bound. Neighbours are counted within 1.32 times the cation's usual distance to its three nearest anions, and their means are over the cations. The mean bond length averages each kind of bond's median. The formation energy is from the elements' crystals and molecules, whose runs had their own cutoff and k-meshes, with no correction. The electrons' responses are plain r²SCAN's. The spectrum is of independent electrons on a finer mesh, with the empty bands raised by HSE06's shift. Tauc's line is fitted where α is 30,000 to 200,000 per cm, and no gap is given where it ends well below the cells' lowest transitions. The index is at 633 nm, from ε∞ in a finite field, with that spectrum's dispersion.", "check_against_measurements": {"summary": "Against measurements on dense films and bulk glasses of oxides and oxynitrides, this method's mean error, and its root-mean-square error in a change, were: density 1% low and 5% (45 cases); Young's modulus 18% low and 21% (29 cases); index 1% high and 3% (34 cases); dielectric constant κ 3% low and 37% (76 cases); Tauc gap 13% low and 23% (31 cases, and 1 with no value). Over amorphous materials of all sorts, they were 1% high and 2% for 50 bond lengths, and 1% high and 13% for 53 coordination numbers. No formation energy or thermal conductivity was compared.", "properties": {"density": {"bar": "met", "least_change_taken_as_resolved": "12%"}, "Young's modulus": {"bar": "missed, with an error in a change of 21% (23% among films), against a bar of 11% and 64% for predicting no change", "least_change_taken_as_resolved": "26%"}, "refractive index": {"bar": "missed, with an error in a change of 4.1% among films, against a bar of 3.5% and 19% for predicting no change", "least_change_taken_as_resolved": "7%"}, "dielectric constant κ": {"bar": "missed, with an error in a change of 37% (45% among films), against a bar of 15% and 90% for predicting no change", "least_change_taken_as_resolved": "57%"}, "Tauc gap": {"bar": "missed, with an error in a change of 23%, against a bar of 9% and 39% for predicting no change", "least_change_taken_as_resolved": "26%"}, "mean bond length": {"bar": "missed, with an error in a change of 2.7% among films, against a bar of 2% and 22% for predicting no change", "least_change_taken_as_resolved": "4%"}, "mean coordination number": {"bar": "missed, with an error in a change of 13% (15% among films), against a bar of 10% and 69% for predicting no change", "least_change_taken_as_resolved": "17%"}}}, "atoms_in_the_cell": {"Hf": 17, "O": 66, "Ti": 13, "Zr": 3}, "density_g_per_cm3": 6.942, "youngs_modulus_gpa": 109.571, "mean_coordination": 5.909, "mean_bond_length_angstrom": 2.044, "formation_energy_ev_per_atom": -3.534, "static_dielectric_constant": 21.335, "refractive_index": 2.197, "tauc_gap_ev": 4.331, "bulk_modulus_gpa": 106.052, "shear_modulus_gpa": 41.26, "electronic_dielectric_constant": 4.631, "hse06_gap_between_levels_at_gamma_ev": 4.161, "failures": [], "structure_from_the_learned_potential": {"cubic_cell_side_angstrom": 10.617, "positions_angstrom": {"Hf": [[4.192, 8.735, 3.235], [10.231, 4.388, 1.92], [8.971, 2.559, 10.004], [1.949, 0.467, 1.846], [5.356, 1.044, 1.479], [1.637, 8.253, 8.591], [5.353, 1.344, 4.872], [2.947, 2.154, 9.87], [8.612, 1.94, 3.332], [5.791, 4.541, 0.434], [0.305, 9.692, 4.075], [2.839, 3.477, 5.765], [8.362, 7.106, 9.824], [7.399, 8.773, 5.131], [0.458, 4.964, 9.397], [9.361, 10.08, 8.897], [4.546, 8.315, 7.012]], "O": [[6.02, 9.743, 0.734], [8.147, 6.639, 5.121], [10.247, 8.408, 10.053], [9.265, 8.682, 4.402], [1.474, 1.089, 0.111], [7.809, 9.024, 9.663], [8.285, 6.521, 7.975], [3.392, 1.425, 5.672], [9.75, 5.889, 0.237], [2.435, 9.829, 3.853], [6.375, 7.735, 6.488], [7.352, 3.827, 9.846], [8.95, 0.53, 10.615], [0.689, 9.155, 2.02], [4.083, 5.701, 10.445], [1.627, 6.855, 0.41], [8.285, 8.161, 1.488], [2.71, 5.417, 6.479], [5.8, 5.401, 7.94], [8.773, 2.953, 1.537], [7.204, 0.187, 4.931], [4.281, 3.497, 7.144], [5.992, 2.916, 1.561], [10.104, 0.599, 3.147], [1.75, 4.579, 1.677], [9.082, 1.87, 5.633], [0.729, 6.537, 8.289], [1.013, 2.812, 6.442], [0.929, 7.689, 4.871], [8.376, 9.889, 7.057], [6.809, 5.458, 2.418], [4.316, 4.772, 2.194], [6.802, 2.703, 4.119], [4.273, 3.07, 4.126], [6.721, 6.462, 0.115], [2.302, 4.668, 4.165], [9.738, 3.658, 3.765], [0.944, 0.152, 5.678], [0.459, 9.761, 7.964], [3.846, 7.496, 5.084], [7.754, 1.73, 8.411], [2.222, 3.993, 9.161], [0.036, 3.443, 0.119], [6.061, 1.621, 6.735], [9.816, 3.955, 8.305], [6.275, 8.322, 3.514], [4.715, 9.839, 5.504], [10.233, 6.386, 2.687], [3.579, 9.94, 1.541], [4.55, 0.841, 10.101], [1.767, 2.053, 3.166], [4.941, 0.277, 3.257], [2.447, 1.207, 8.176], [3.453, 7.16, 8.233], [10.163, 1.395, 8.52], [2.716, 9.156, 9.946], [10.524, 5.456, 5.587], [2.65, 9.161, 6.981], [4.786, 7.467, 1.671], [5.204, 9.262, 8.603], [3.465, 2.111, 1.376], [7.717, 4.101, 6.694], [5.858, 5.208, 5.045], [2.724, 7.12, 2.952], [4.787, 3.432, 9.601], [7.421, 0.64, 2.107]], "Ti": [[6.623, 7.183, 1.93], [4.423, 9.61, 10.16], [7.828, 9.898, 0.898], [2.812, 3.43, 2.705], [2.38, 6.462, 4.856], [0.894, 1.054, 7.38], [7.841, 0.964, 6.631], [7.129, 5.907, 6.655], [3.177, 6.129, 1.418], [0.171, 7.633, 1.111], [2.843, 10.347, 5.602], [9.898, 6.74, 4.512], [5.803, 4.258, 3.632]], "Zr": [[3.776, 5.173, 8.373], [6.256, 3.238, 8.04], [9.76, 3.742, 6.211]]}}, "structure_relaxed_by_dft": {"cubic_cell_side_angstrom": 10.605, "positions_angstrom": {"Hf": [[4.184, 8.745, 3.242], [10.222, 4.384, 1.915], [8.966, 2.552, 9.988], [1.933, 0.478, 1.846], [5.34, 1.029, 1.475], [1.633, 8.241, 8.592], [5.332, 1.339, 4.87], [2.956, 2.147, 9.855], [8.597, 1.937, 3.318], [5.789, 4.535, 0.434], [0.308, 9.687, 4.067], [2.831, 3.468, 5.754], [8.361, 7.091, 9.838], [7.413, 8.763, 5.144], [0.445, 4.948, 9.376], [9.332, 10.071, 8.878], [4.528, 8.3, 6.994]], "O": [[6.013, 9.715, 0.739], [8.165, 6.636, 5.156], [10.24, 8.395, 10.05], [9.247, 8.677, 4.356], [1.471, 1.097, 0.102], [7.804, 9.009, 9.665], [8.281, 6.503, 7.991], [3.38, 1.433, 5.656], [9.75, 5.874, 0.245], [2.434, 9.829, 3.854], [6.362, 7.72, 6.481], [7.342, 3.812, 9.827], [8.928, 0.531, 0.0], [0.703, 9.155, 2.016], [4.09, 5.696, 10.435], [1.636, 6.856, 0.38], [8.285, 8.141, 1.493], [2.718, 5.414, 6.468], [5.788, 5.387, 7.93], [8.763, 2.948, 1.535], [7.185, 0.182, 4.925], [4.274, 3.481, 7.139], [5.975, 2.906, 1.561], [10.111, 0.614, 3.124], [1.746, 4.587, 1.676], [9.075, 1.857, 5.624], [0.732, 6.522, 8.272], [1.004, 2.815, 6.433], [0.922, 7.706, 4.868], [8.374, 9.856, 7.026], [6.785, 5.461, 2.425], [4.309, 4.77, 2.186], [6.793, 2.697, 4.116], [4.268, 3.066, 4.123], [6.715, 6.453, 0.125], [2.32, 4.667, 4.156], [9.703, 3.66, 3.772], [0.929, 0.145, 5.673], [0.451, 9.751, 7.969], [3.827, 7.502, 5.064], [7.74, 1.69, 8.409], [2.211, 3.972, 9.147], [0.039, 3.44, 0.124], [6.054, 1.617, 6.723], [9.803, 3.934, 8.28], [6.271, 8.319, 3.526], [4.696, 9.835, 5.502], [10.235, 6.372, 2.689], [3.579, 9.949, 1.541], [4.558, 0.835, 10.087], [1.765, 2.069, 3.178], [4.95, 0.258, 3.258], [2.451, 1.207, 8.156], [3.456, 7.154, 8.236], [10.155, 1.389, 8.527], [2.722, 9.159, 9.934], [10.582, 5.448, 5.55], [2.634, 9.148, 6.984], [4.772, 7.456, 1.682], [5.202, 9.299, 8.556], [3.456, 2.104, 1.373], [7.711, 4.096, 6.681], [5.849, 5.21, 5.045], [2.698, 7.12, 2.938], [4.775, 3.428, 9.597], [7.405, 0.636, 2.107]], "Ti": [[6.607, 7.189, 1.942], [4.432, 9.593, 10.124], [7.824, 9.887, 0.909], [2.819, 3.43, 2.684], [2.36, 6.444, 4.859], [0.888, 1.055, 7.376], [7.827, 0.955, 6.614], [7.12, 5.907, 6.676], [3.171, 6.137, 1.419], [0.192, 7.632, 1.114], [2.832, 10.34, 5.612], [9.897, 6.737, 4.51], [5.792, 4.247, 3.637]], "Zr": [[3.761, 5.16, 8.371], [6.243, 3.225, 8.03], [9.746, 3.747, 6.166]]}}, "run_times": ["melt and quench on the learned potential PET-MAD-S 1.6 (with VASP's single points, to correct its pressure), 6 runs (99 to 102 atoms): 3,939 to 11,639 s each on 4 vCPUs (AMD EPYC, Intel Xeon).", "r²SCAN+rVV10 relaxation in VASP, 6 runs (99 to 102 atoms): 440 to 8,438 s each on 16 vCPUs (AMD EPYC, Intel Xeon).", "r²SCAN response to a field in VASP, 4 runs (99 to 102 atoms): 894 to 2,220 s each on 16 vCPUs (AMD EPYC, Intel Xeon).", "r²SCAN+rVV10 force constants in VASP, 4 runs (99 to 102 atoms): 765 to 1,383 s each on 16 vCPUs (AMD EPYC).", "r²SCAN+rVV10 elastic constants in VASP, 6 runs (99 to 102 atoms): 1,147 to 3,024 s each on 16 vCPUs (AMD EPYC, Intel Xeon).", "HSE06 levels in VASP, 4 runs (99 to 102 atoms): 258 to 375 s each on 16 vCPUs (AMD EPYC, Intel Xeon).", "r²SCAN optical spectrum in VASP, 4 runs (99 to 102 atoms): 631 to 1,070 s each on 16 vCPUs (AMD EPYC, Intel Xeon)."]}